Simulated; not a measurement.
{"formula": "Cs2KMg2F7", "space_group": "I4/mmm", "property": "electric field gradients and quadrupole couplings", "method": {"name": "r²SCAN", "program": "dft", "known_error": "In our tests on 74 crystals, 83 quadrupole couplings of various elements lay typically 10% from the measured ones, and within 25% four times in five, though small ones can be far off."}, "notes": ["The gradients are for atoms at rest. Vzz is the tensor's principal value of largest size. A coupling is the size of eQVzz/h, for the isotope's tabulated quadrupole moment Q (Stone, IAEA, INDC(NDS)-0833, 2021). A site's number counts its element's sites in the structure's order.", "The remaining notes are on the crystal's structure and ground state.", "The gap of a halide in r²SCAN is typically 25 to 35% too narrow, by our tests."], "values": {"sites": {"Cs": {"Vzz_1e21_V_per_m2": 5.36, "asymmetry": 0.0, "isotope": "133Cs", "quadrupole_coupling_size_MHz": 0.444, "highest_NQR_line_MHz": 0.095}, "K": {"Vzz_1e21_V_per_m2": -0.12, "asymmetry": 0.0, "isotope": "39K", "quadrupole_coupling_size_MHz": 0.174, "highest_NQR_line_MHz": 0.087}, "Mg": {"Vzz_1e21_V_per_m2": -1.0, "asymmetry": 0.0, "Vzz_axis": "along c (towards a neighbouring F)", "isotope": "25Mg", "quadrupole_coupling_size_MHz": 4.79, "highest_NQR_line_MHz": 1.44}, "F1": {"Vzz_1e21_V_per_m2": 4.63, "asymmetry": 0.0}, "F2": {"Vzz_1e21_V_per_m2": 3.2, "asymmetry": 0.0}, "F3": {"Vzz_1e21_V_per_m2": 4.85, "asymmetry": 0.05}}}, "structure": {"cell": {"a": 4.094, "c": 22.824}, "sites": [["Cs", "4e", 0, 0, 0.1848], ["K", "2a", 0, 0, 0], ["Mg", "4e", 0, 0, 0.414], ["F", "2b", 0, 0, 0.5], ["F", "4e", 0, 0, 0.327], ["F", "8g", 0, 0.5, 0.0854]], "relaxed_in": "r²SCAN", "starting_structure": "a calculated one, made by putting other elements into a structure from the Materials Project or the Crystallography Open Database and relaxing it with the learned potential PET-OMat"}, "ground_state": {"method": "r²SCAN", "program": "dft", "energy_above_hull_meV_per_atom": 8, "magnetic_order": "none"}, "run_times": {"this_property": ["r²SCAN single point with electric field gradients (12 atoms, 243 k-points): 15 s on 4 vCPUs (Intel Xeon)."]}}